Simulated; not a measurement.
{"formula": "K2Zn3AcF12", "space_group": "R-3m", "property": "magnetic ordering temperature, exchange couplings and magnons", "method": {"name": "r²SCAN linear response, with a classical Monte Carlo", "program": "The DFT code and UppASD 6.0.2", "known_error": "Our tests had too few crystals with such spins to give its error, but a weak ferromagnet's temperature can be over ten times too high."}, "notes": ["These values belong to the calculated collinear order, which may well not be the real one, and another order would have others.", "The spins are turned slightly, with all the electrons free to relax, and the energy is mapped on E = −Σ J e·e over pairs of unit vectors, so a positive J favours parallel spins.", "The response is on a k-mesh of 343 points, with 192 empty bands and a smearing of 0.1 eV.", "The Curie–Weiss temperature is much rougher than an ordering temperature, and can have the wrong sign where couplings compete.", "An element's sites are numbered as they come in the structure.", "The values leave out spin–orbit coupling.", "The remaining notes are on the crystal's structure and ground state.", "Without a U, r²SCAN can turn an insulating oxide or halide with moments into a metal.", "r²SCAN can give a metal moments that are too large, or that the real one lacks, and can choose the wrong order."], "caution": "Some of these results are doubtful; see the notes after them.", "values": {"curie_temperature_K": null}, "structure": {"cell": {"a": 7.541, "c": 16.328}, "sites": [["K", "6c", 0, 0, 0.3888], ["Zn", "9d", 0.5, 0, 0.5], ["Ac", "3a", 0, 0, 0], ["F", "18h", 0.1243, 0.8757, 0.1391], ["F", "18h", 0.1464, 0.8536, 0.7165]], "relaxed_in": "r²SCAN", "starting_structure": "a calculated one from the Alexandria database"}, "ground_state": {"method": "r²SCAN", "program": "dft", "energy_above_hull_meV_per_atom": 54, "magnetic_order": "ferromagnetic", "kind_of_order_is_decided_in_this_method": false}, "notes_on_the_results": {"notes": ["None of the figures below is given as a value, since its spins lie on molecules or small clusters, whose atoms turn together, and the model takes each atom for a spin of its own.", "An oxide or a halide without a gap is often a false metal, whose couplings can be far from the real crystal's.", "In this calculation it is a metal. Its spins are Zn 0.24 and F2 0.04 μB, with what they induce around them.", "The chief couplings in meV, each with the first atom's number of such neighbours: Zn–F2 +17.2 (2 at 1.93 Å), +0.07 (4 at 4.02 Å), +1.0 (4 at 4.43 Å); F2–F2 +0.14 (2 at 2.93 Å), −0.03 (2 at 3.31 Å), +2.7 (1 at 3.85 Å); Zn–Zn +4.6 (4 at 3.77 Å), −0.9 (4 at 6.53 Å), +1.1 (4 at 7.54 Å), +0.1 (2 at 7.54 Å).", "All of one atom's couplings add up to: Zn +57.0, F2 +22.8 meV. The model fades them out between 7 and 14 Å, and each sum is of the faded ones, though the chief couplings are given whole.", "In the model this order is stable against every small turn, so no spiral, canting or other order lies lower.", "In a classical Monte Carlo (UppASD) it orders at 47 K, against 154 K in mean field. Moments this small change their size as they turn, which the model leaves out, so the temperatures may be wrong by a factor of two or more. The Curie–Weiss temperature is +119 K.", "Magnons, by UppASD's linear spin-wave theory without anisotropy: their band is 1210 meV wide, and the stiffness D of ħω = Dq² is 245 meV Å², the geometric mean of three principal values that run from 31 to 690. That is an exchange stiffness A of 0.37 pJ/m. The higher magnons would be broadened by the electrons' spin flips. The model holds these small moments at a fixed size, so its magnons may be far off.", "The remaining notes are on the crystal's structure and ground state.", "The magnetic order is undecided, since a rougher run with opposed spins, which are slight within the atomic spheres, ended near or below parallel spins and wasn't followed up.", "The ground state's Fermi level lies about 0.1 eV below a gap of about 5.8 eV, with 1 hole between them for every 18 atoms."]}, "run_times": {"this_property": ["r²SCAN single point (18 atoms, 4×4×4 k-mesh, spin-polarised, light settings): 46 s on 4 vCPUs (Intel Xeon).", "r²SCAN single point with exchange couplings (18 atoms, 7×7×7 k-mesh, spin-polarised): 47 min on 16 vCPUs (Intel Xeon).", "UppASD, classical Heisenberg Monte Carlo temperature scan with the model's ground state and spin waves (9 spins and 1,785 couplings per cell, supercells of some thousands of spins): 61 s on 16 vCPUs (AMD EPYC).", "Together these used 13 vCPU-hours."]}}